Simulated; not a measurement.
{"formula": "SbP5", "space_group": "Cm", "property": "effective masses", "method": {"name": "r²SCAN+rVV10 without spin–orbit coupling or phonons, as the bare bands' conductivity masses, averaged over each edge's carriers at 300 K", "program": "The DFT code and BoltzTraP2 26.3.1", "known_error": "In our tests against HSE06 with spin–orbit coupling, r²SCAN's mean masses were 8% off for the electrons of 12 semiconductors and 13% off for the holes of nine, which were mostly too light."}, "notes": ["The layers lie in the ab plane.", "A carrier's mass is the harmonic mean over directions.", "The distance to the next band is the least at one k-point, among the states within 0.1 eV of the edge.", "Coordinates of k are in the reciprocal axes of the conventional cell.", "The remaining notes are on the crystal's structure and ground state.", "Without spin–orbit coupling, a narrow gap in r²SCAN+rVV10 of a compound of Sb, Te, Hg or Tl can be too wide as well as too narrow."], "caution": "Some of these results are doubtful; see the notes after them.", "values": {"electron_mass_mₑ": 0.4, "electron_masses_by_direction_mₑ": {"at 3° from c": 0.18, "along b": 0.8, "at 3° from the normal to the bc plane": 1.2}, "electron_mass_within_layers_mₑ": 0.66, "electron_density_of_states_mass_mₑ": 0.75, "effective_density_of_conduction_states_at_300_K_per_cm3": 1.6e+19, "conduction_bottom_at": "zone-boundary point k = (1, 0, −0.5)", "distance_to_the_next_conduction_band_eV": 0.55, "hole_mass_mₑ": 1.2, "hole_masses_by_direction_mₑ": {"at 16° from [10−1]": 0.76, "at 32° from [101]": 1.0, "along b": 3.8}, "hole_mass_within_layers_mₑ": 1.4, "hole_density_of_states_mass_mₑ": 3.2, "effective_density_of_valence_states_at_300_K_per_cm3": 1.4e+20, "valence_top_at": "near k = (0, 0.08, 0.5)", "distance_to_the_next_valence_band_eV": 0.57}, "structure": {"cell": {"a": 14.8, "b": 3.424, "c": 6.006, "beta": 113.41}, "sites": [["Sb", "2a", 0, 0, 0], ["P", "2a", 0.0287, 0, 0.5974], ["P", "2a", 0.32, 0, 0.1158], ["P", "2a", 0.3652, 0, 0.8025], ["P", "2a", 0.633, 0, 0.6382], ["P", "2a", 0.7139, 0, 0.0394]], "relaxed_in": "r²SCAN+rVV10", "starting_structure": "a calculated one from the Alexandria database"}, "ground_state": {"method": "r²SCAN+rVV10", "program": "dft", "energy_above_hull_meV_per_atom": 100, "magnetic_order": "none"}, "notes_on_the_results": {"notes": ["HSE06 puts the valence top at zone-boundary point k = (0, 0, 0.5), so the holes' masses may differ from these."]}, "run_times": {"this_property": ["r²SCAN+rVV10 single point with band energies, 2 runs (6 atoms, 200 k-points): 11 s (bands at 1 k-point) and 19 s (bands at 112 k-points) on 4 vCPUs (AMD EPYC).", "r²SCAN+rVV10 single point with band energies, 4 runs (6 atoms, 200 k-points): from 7 s (bands at 294 k-points) to 15 s (bands at 320 k-points) on 16 vCPUs (AMD EPYC), summing to 40 s.", "BoltzTraP2, band interpolation and Boltzmann transport (6 atoms, 2 bands, 634 irreducible k-points): 8 s on 4 vCPUs (AMD EPYC).", "Together these used 13 vCPU-minutes."]}}